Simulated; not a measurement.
{"formula": "BaNiCr2O8", "space_group": "R-3", "property": "magnetic ground state among collinear orders", "method": {"name": "r²SCAN+U (U = 2.4 eV on Ni and 1 eV on Cr)", "program": "dft", "known_error": "On oxides and halides with a U in our tests, it told rightly whether a magnet has a net moment or is an antiferromagnet in 158 of 184, missed measured ordered moments by 0.3 μB on average, and gave an order to 10 of 11 that really have none. Its competing phases and elements may have used one too. Put on one zero, their energies agreed within 0.13 meV per atom in nine of ten, but about one magnetic run in fifty ended in another state."}, "notes": ["The moments are spins alone, and a site's is that within a sphere whose radius is about 0.4 of its atom's shortest bond.", "In our tests on oxides of divalent Mn or Ni, the gap in r²SCAN with a U was mostly too narrow, by up to 1.8 eV."], "caution": "Some of these results are doubtful; see the notes after them.", "values": {"magnetic_order": "ferromagnetic", "kind_of_order_is_decided_in_this_method": false, "net_moment_μB_per_formula_unit": 2.0, "magnetisation_T": 0.15, "site_moments_μB": {"Ni": 1.69, "Cr": 0.04}, "list_of_orders": [{"order": "parallel spins", "energy_meV_per_magnetic_atom": 0}, {"order": "spins opposed in none of the Ni–Ni pairs at 5.01 Å and all at 7.83 Å", "energy_meV_per_magnetic_atom": 0.0}, {"order": "spins opposed in 1/3 of the Ni–Ni pairs at 5.01 Å and 1/6 at 7.83 Å", "energy_meV_per_magnetic_atom": 1.0}, {"order": "spins opposed in 2/3 of the Ni–Ni pairs at 5.01 Å and 1/3 at 7.83 Å", "energy_meV_per_magnetic_atom": 2.0}]}, "structure": {"cell": {"a": 5.009, "c": 21.837}, "sites": [["Ba", "3a", 0, 0, 0], ["Ni", "3b", 0, 0, 0.5], ["Cr", "6c", 0, 0, 0.2427], ["O", "6c", 0, 0, 0.318], ["O", "18f", 0.0106, 0.3618, 0.8879]], "relaxed_in": "r²SCAN+U (U = 2.4 eV on Ni and 1 eV on Cr)", "starting_structure": "a calculated one from the Alexandria database"}, "ground_state": {"method": "r²SCAN+U", "program": "dft", "energy_above_hull_meV_per_atom": 31}, "notes_on_the_results": {"notes": ["By their coarse meshes of k-points, the list's energies can be several meV off.", "The magnetic order is undecided, since the lowest states are too close to rank with confidence. One of them has opposed spins and no net moment, and the values are for another.", "This is the lowest state found from six collinear starts. The list's distances and energies, per Ni, are from rougher runs with fewer k-points, on the structure relaxed from parallel spins. With the full k-points, and relaxed only where that promised a gain, the best other state lies within 0.1 meV per Ni of it. The list leaves out further states, from +2.0 up."]}}